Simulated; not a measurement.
{"reaction": "Pt(tfac)2 → Pt(tfac) + tfac", "what": "Loss of tfac from bis(trifluoroacetylacetonato)platinum as a radical, in the gas", "ligands": {"tfac": "trifluoroacetylacetonato"}, "about": "Each species is calculated as one uncharged molecule in vacuum, in its lowest form found, whatever its form in a real solid, liquid or vapour. Molecules are chosen to fill series, and some have never been made.", "series": ["Loss of tfac from M(tfac)2 as a radical, in the gas", "Loss of X from PtX2 as a radical, in the gas"], "method": {"program": "The DFT code, in Gaussian basis sets, with all electrons and scalar relativity (X2C).", "structures": "Shapes, conformers and spins were searched with the learned potential OrbMol-v2. The lowest few of each spin were then relaxed in PBE0-D3(BJ), which also gave the harmonic vibrations. That used x2c-TZVPPall on C and H, and the energies' basis on other atoms.", "energies": "Single points on those structures, each with a search for lower electronic states, in x2c-TZVPPall (quadruple zeta from K on) with added diffuse functions, and with no counterpoise correction. Open shells are unrestricted, and so is a singlet where that lowers it. Each species has the spin that is lowest in ωB97M-V, which is the main method. ωB97M(2) is a double hybrid. Its second-order term can fail badly for a partly filled d shell, above all in the first row.", "CCSD(T)": "On restricted Hartree–Fock orbitals, in x2c-TZVPPall, plus MP2's change on going to x2c-QZVPPall with added diffuse functions. Hf to Hg instead have cc-pwCVTZ-PP and cc-pwCVQZ-PP, with core potentials. The valence is correlated, with any shells just under it, and the rest is frozen. It isn't extrapolated to a complete basis.", "thermal_terms": "An ideal gas at 1 bar, of rigid rotors with PBE0-D3(BJ)'s unscaled harmonic vibrations. The entropy of modes under about 100 cm⁻¹ is damped by Grimme's formula. Only one conformer counts, so entropies and free energies of floppy molecules are rough. All the methods share these terms, and the spin–orbit shift.", "charges_and_bond_orders": "Intrinsic charges and spin populations come from the DFT code's own form of intrinsic atomic orbitals, and bond orders are Wiberg–Mayer indices in similar orbitals.", "spin_orbit_coupling": "Its shift is that of self-consistent two-component PBE0, in a triple-zeta basis with spin–orbit core potentials on heavy atoms. A light degenerate radical has its first-order lowering instead, and a free F, Cl or Br atom has its hydride's shift plus that lowering (an atom's from the DFT code's built-in PBE atom)."}, "check_against_measurements": "This reaction counts as unchecked, as the check had too few cases like it. On 30 measured transition metals' bond enthalpies (nearly all to F, Cl or methyl, and none of them to Zr or Hf), ωB97M-V is off by a mean of 18 kJ/mol (4.8%), and passes the marks that were set beforehand.", "check_of_the_search": "Of 139 random reactions that were searched again, with 2.5 times the effort and other random starts, 0 of 263 species and 2 of 32 saddles came out over 4 kJ/mol lower. The largest fall in a barrier was 41 kJ/mol (13%). The reaction enthalpies moved by a mean of 0.1 kJ/mol (0.04%). That leaves out 1 whose repeat hadn't ended.", "products_less_reactants": {"enthalpy_at_298_K_kJ_per_mol": {"ωB97M-V": 454.9, "PBE0-D3(BJ)": 464.9, "r²SCAN-D4": 483.9, "ωB97M(2)": 485.0, "CCSD(T)": 474.9}, "agreement": "The 5 values agree on its sign. They span 30 kJ/mol, or 7% of ωB97M-V's.", "its_parts_kJ_per_mol": {"ωB97M-V electronic energy": 469.3, "spin–orbit shift": -0.4, "PBE0-D3(BJ) zero-point energy": -16.7, "heating to 298 K": 2.7}, "PBE0-D3(BJ)_entropy_at_298_K_J_per_mol_K": 250, "ωB97M-V_Gibbs_energy_at_1_bar_kJ_per_mol": {"298 K": 380, "500 K": 328, "700 K": 276}, "D3(BJ)_dispersion's_part_of_PBE0's_value_kJ_per_mol": 14.5}, "the_broken_bond_in_PBE0-D3(BJ)": {"ligand": "tfac", "binds": "by 2 of its 2 possible donor atoms", "distances_Å": {"Pt–O": [1.974, 1.974]}, "sum_of_those_bonds'_orders": 0.88, "ligand's_intrinsic_charge_e": -0.43, "ligand's_Bader_charge_e": -0.52, "electronic_energy_to_part_the_unrelaxed_fragments_kJ_per_mol": 546, "their_relaxation_afterwards_kJ_per_mol": {"the rest": -10, "the ligand": -56}}, "ceilings_on_the_rate": {"method": "A rough ceiling, as no path was searched: the equilibrium constant, times the rate at which the two products would rejoin if every collision of hard spheres 5 Å across did so, and at most kT/h. A barrier to rejoining, a change of spin or the need to line up makes the real rate lower, perhaps by powers of ten. It's the forward rate alone, in the high-pressure limit, so a small molecule at a reactor's pressure can be far slower, and a surface far faster. The rates aren't checked against measurements, and an error of 10 kJ/mol changes one 8-fold at 300 °C. The methods share their entropies, whose error can be tenfold too, and isn't in the spread.", "200 °C": {"log10_of_the_rate_per_s": {"ωB97M-V": -27.4, "PBE0-D3(BJ)": -28.5, "r²SCAN-D4": -30.6, "ωB97M(2)": -30.7, "CCSD(T)": -29.6}, "spread_across_methods_in_powers_of_ten": 3.3, "in_ωB97M-V": {"set_by": "the products' parting", "ΔH_kJ_per_mol": 454, "log10_of_the_prefactor_of_exp(−ΔH/RT)_per_s": 22.7}}, "300 °C": {"log10_of_the_rate_per_s": {"ωB97M-V": -18.6, "PBE0-D3(BJ)": -19.5, "r²SCAN-D4": -21.3, "ωB97M(2)": -21.4, "CCSD(T)": -20.4}, "spread_across_methods_in_powers_of_ten": 2.7, "in_ωB97M-V": {"set_by": "the products' parting", "ΔH_kJ_per_mol": 453, "log10_of_the_prefactor_of_exp(−ΔH/RT)_per_s": 22.7}}, "400 °C": {"log10_of_the_rate_per_s": {"ωB97M-V": -12.4, "PBE0-D3(BJ)": -13.2, "r²SCAN-D4": -14.7, "ωB97M(2)": -14.8, "CCSD(T)": -14.0}, "spread_across_methods_in_powers_of_ten": 2.3, "in_ωB97M-V": {"set_by": "the products' parting", "ΔH_kJ_per_mol": 452, "log10_of_the_prefactor_of_exp(−ΔH/RT)_per_s": 22.7}}}, "species": [{"species": "Pt(tfac)2", "name": "bis(trifluoroacetylacetonato)platinum", "formula": "C10H8F6O4Pt", "spin": "singlet", "spins_tried": ["singlet", "triplet"], "starts_relaxed": {"by the learned potential": 38, "by DFT, until clearly higher": 6}, "in_PBE0-D3(BJ)": {"bonds_to_the_centre": [{"ligand": "tfac", "count": 2, "binds": "by 2 of its 2 possible donor atoms", "distances_Å": {"Pt–O": [1.974, 1.974]}, "sum_of_those_bonds'_orders": 0.88, "ligand's_intrinsic_charge_e": -0.43}], "angles_degrees": {"O–Pt–O": [85, 95, 180]}, "centre's_charge_e": {"intrinsic": 0.86, "Bader": 1.03}, "dipole_moment_D": 0.15, "highest_filled_level_eV": -6.77, "orbital_gap_eV": 4.45, "zero_point_energy_kJ_per_mol": 478.9, "entropy_at_298_K_J_per_mol_K": 626, "strongest_harmonic_infrared_bands_[cm⁻¹,km/mol]": [[1200, 496], [1223, 382], [1345, 611], [1582, 345], [1653, 856]], "atoms_Å": "Pt 0.000 0.000 0.000; F 3.747 -1.944 -1.882; C 3.807 -0.623 -1.713; F 5.048 -0.318 -1.329; F 3.595 -0.046 -2.896; C 2.751 -0.166 -0.702; O 1.583 -0.463 -1.085; C 3.157 0.480 0.448; C 2.294 0.944 1.456; C 2.871 1.592 2.672; O 1.034 0.849 1.451; H 4.214 0.639 0.586; H 2.223 2.404 2.999; H 3.879 1.961 2.496; H 2.908 0.855 3.478; F -3.610 0.073 2.884; C -3.809 0.650 1.698; F -3.736 1.970 1.865; F -5.051 0.358 1.308; C -2.752 0.181 0.694; O -1.583 0.465 1.083; C -3.158 -0.462 -0.458; C -2.294 -0.943 -1.457; C -2.865 -1.657 -2.638; O -1.033 -0.849 -1.451; H -4.216 -0.608 -0.603; H -3.924 -1.445 -2.769; H -2.741 -2.733 -2.491; H -2.312 -1.383 -3.536"}}, {"species": "Pt(tfac)", "name": "(trifluoroacetylacetonato)platinum", "formula": "C5H4F3O2Pt", "spin": "doublet", "⟨S²⟩_in_ωB97M-V": 0.759, "spins_tried": ["doublet", "quartet"], "starts_relaxed": {"by the learned potential": 30, "by DFT, until clearly higher": 4}, "in_PBE0-D3(BJ)": {"bonds_to_the_centre": [{"ligand": "tfac", "count": 1, "binds": "by 2 of its 2 possible donor atoms", "distances_Å": {"Pt–O": [2.007, 2.019]}, "sum_of_those_bonds'_orders": 0.99, "ligand's_intrinsic_charge_e": -0.49}], "angles_degrees": {"O–Pt–O": [102]}, "centre's_charge_e": {"intrinsic": 0.49, "Bader": 0.53}, "centre's_intrinsic_spin_population": 0.75, "dipole_moment_D": 2.94, "highest_filled_level_eV": -6.2, "orbital_gap_eV": 3.53, "zero_point_energy_kJ_per_mol": 235.5, "entropy_at_298_K_J_per_mol_K": 459, "strongest_harmonic_infrared_bands_[cm⁻¹,km/mol]": [[1195, 254], [1220, 200], [1324, 393], [1566, 176], [1628, 300]], "atoms_Å": "Pt 0.000 0.000 0.000; F 5.114 0.043 -0.831; C 4.143 -0.686 -0.275; F 4.156 -1.886 -0.858; F 4.450 -0.851 1.012; C 2.754 -0.045 -0.412; O 1.864 -0.764 0.130; C 2.655 1.172 -1.072; C 1.516 1.962 -1.333; C 1.691 3.242 -2.090; O 0.318 1.710 -1.001; H 3.586 1.572 -1.442; H 1.213 4.055 -1.541; H 1.181 3.158 -3.053; H 2.737 3.481 -2.261"}}, {"species": "tfac", "name": "the neutral radical of the trifluoroacetylacetonato ligand", "formula": "C5H4F3O2", "smiles": "CC(=O)C=C([O])C(F)(F)F", "spin": "doublet", "⟨S²⟩_in_ωB97M-V": 0.773}], "run_times": ["search over shapes, conformers and spins, with the learned potential OrbMol-v2, 3 runs (14 to 29 atoms): 42 to 369 s each on 4 vCPUs (AMD EPYC, Intel Xeon).", "PBE0-D3(BJ) relaxations and vibrations, in the DFT code (29 atoms): 2,635 s on 16 vCPUs (AMD EPYC).", "single points in four functionals, with PBE0's charges and bond orders, in the DFT code (29 atoms): 792 s on 16 vCPUs (AMD EPYC).", "PBE0-D3(BJ) relaxations and vibrations, in the DFT code, 2 runs (14 to 15 atoms): 89 to 3,023 s each on 8 vCPUs (AMD EPYC, Intel Xeon).", "single points in four functionals, with PBE0's charges and bond orders, in the DFT code, 2 runs (14 to 15 atoms): 87 to 580 s each on 8 vCPUs (AMD EPYC).", "PBE0 single points without and with spin–orbit coupling, in the DFT code (29 atoms): 61 s on 16 vCPUs (AMD EPYC).", "CCSD(T) in a triple-zeta basis, and MP2 in a quadruple-zeta one, in the DFT code, 2 runs (15 to 29 atoms): 95 to 243 s each on one H200.", "PBE0 single points without and with spin–orbit coupling, in the DFT code (15 atoms): 173 s on 8 vCPUs (AMD EPYC).", "PBE0 single points without and with spin–orbit coupling, in the DFT code (14 atoms): 181 s on 4 vCPUs (AMD EPYC).", "CCSD(T) in a triple-zeta basis, and MP2 in a quadruple-zeta one, in the DFT code, in which at least one calculation stopped for want of memory (14 atoms): 217 s on 16 vCPUs (AMD EPYC).", "CCSD(T) in a triple-zeta basis, and MP2 in a quadruple-zeta one, in the DFT code (14 atoms): 1,114 s on 32 vCPUs (AMD EPYC).", "PBE0-D3(BJ) single points of the two unrelaxed fragments, in the DFT code (15 atoms): 37 s on 16 vCPUs (AMD EPYC)."]}